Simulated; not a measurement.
{"formula": "LaHfTa3O11", "space_group": "C2", "property": "electric field gradients and quadrupole couplings", "method": {"name": "r²SCAN", "program": "dft", "known_error": "In our tests on 74 crystals, 83 quadrupole couplings of various elements lay typically 10% from the measured ones, and within 25% four times in five, though small ones can be far off."}, "notes": ["The gradients are for atoms at rest. Vzz is the tensor's principal value of largest size. A coupling is the size of eQVzz/h, for the isotope's tabulated quadrupole moment Q (Stone, IAEA, INDC(NDS)-0833, 2021). A site's number counts its element's sites in the structure's order.", "Spin–orbit coupling is left out, which can move the gradients at and beside Hf and Ta. In our tests it moved some heavy elements' by next to nothing, and Bi's in Bi₂Se₃ by over half.", "The remaining notes are on the crystal's structure and ground state.", "In a wide-gap oxide of Ti, V, Nb, Ta, Mo or W, the gap in r²SCAN is typically 0 to 15% below the measured edge of absorption, by our tests.", "With spin–orbit coupling a gap in r²SCAN is usually too narrow, so it needn't be nearer the real one than the gap without."], "caution": "Some of these results are doubtful; see the notes after them.", "values": {"sites": {"La1": {"Vzz_1e21_V_per_m2": -6.39, "asymmetry": 0.75, "Vzz_axis": "at 55° to its shortest bond (to O)", "isotope": "139La", "quadrupole_coupling_size_MHz": 31.8, "highest_NQR_line_MHz": 6.41}, "La2": {"Vzz_1e21_V_per_m2": -6.63, "asymmetry": 0.53, "Vzz_axis": "at 48° to its shortest bond (to O)", "isotope": "139La", "quadrupole_coupling_size_MHz": 33.0, "highest_NQR_line_MHz": 6.88}, "Hf": {"Vzz_1e21_V_per_m2": -21.4, "asymmetry": 0.94, "isotope": "177Hf", "quadrupole_coupling_size_MHz": 1746, "highest_NQR_line_MHz": 338}, "Ta1": {"Vzz_1e21_V_per_m2": -12.9, "asymmetry": 0.42, "isotope": "181Ta", "quadrupole_coupling_size_MHz": 992, "highest_NQR_line_MHz": 209}, "Ta2": {"Vzz_1e21_V_per_m2": -7.61, "asymmetry": 0.73, "isotope": "181Ta", "quadrupole_coupling_size_MHz": 584, "highest_NQR_line_MHz": 118}, "Ta3": {"Vzz_1e21_V_per_m2": 23.7, "asymmetry": 0.49, "isotope": "181Ta", "quadrupole_coupling_size_MHz": 1816, "highest_NQR_line_MHz": 380}, "Ta4": {"Vzz_1e21_V_per_m2": 25.0, "asymmetry": 0.36, "isotope": "181Ta", "quadrupole_coupling_size_MHz": 1918, "highest_NQR_line_MHz": 406}, "O1": {"Vzz_1e21_V_per_m2": -1.9, "asymmetry": 0.77, "isotope": "17O", "quadrupole_coupling_size_MHz": 1.17, "highest_NQR_line_MHz": 0.322}, "O2": {"Vzz_1e21_V_per_m2": -2.02, "asymmetry": 0.73, "isotope": "17O", "quadrupole_coupling_size_MHz": 1.25, "highest_NQR_line_MHz": 0.345}, "O3": {"Vzz_1e21_V_per_m2": -2.48, "asymmetry": 0.68, "isotope": "17O", "quadrupole_coupling_size_MHz": 1.54, "highest_NQR_line_MHz": 0.429}, "O4": {"Vzz_1e21_V_per_m2": -2.24, "asymmetry": 0.65, "isotope": "17O", "quadrupole_coupling_size_MHz": 1.39, "highest_NQR_line_MHz": 0.389}, "O5": {"Vzz_1e21_V_per_m2": 3.64, "asymmetry": 0.3, "isotope": "17O", "quadrupole_coupling_size_MHz": 2.25, "highest_NQR_line_MHz": 0.665}, "O6": {"Vzz_1e21_V_per_m2": 2.06, "asymmetry": 0.84, "isotope": "17O", "quadrupole_coupling_size_MHz": 1.27, "highest_NQR_line_MHz": 0.345}, "O7": {"Vzz_1e21_V_per_m2": -2.25, "asymmetry": 0.52, "isotope": "17O", "quadrupole_coupling_size_MHz": 1.39, "highest_NQR_line_MHz": 0.399}, "O8": {"Vzz_1e21_V_per_m2": -1.32, "asymmetry": 0.32, "isotope": "17O", "quadrupole_coupling_size_MHz": 0.818, "highest_NQR_line_MHz": 0.241}, "O9": {"Vzz_1e21_V_per_m2": 2.0, "asymmetry": 0.92, "isotope": "17O", "quadrupole_coupling_size_MHz": 1.24, "highest_NQR_line_MHz": 0.333}, "O10": {"Vzz_1e21_V_per_m2": -1.41, "asymmetry": 0.41, "isotope": "17O", "quadrupole_coupling_size_MHz": 0.871, "highest_NQR_line_MHz": 0.253}, "O11": {"Vzz_1e21_V_per_m2": -2.57, "asymmetry": 0.38, "isotope": "17O", "quadrupole_coupling_size_MHz": 1.59, "highest_NQR_line_MHz": 0.465}}}, "structure": {"cell": {"a": 6.284, "b": 10.859, "c": 12.485, "beta": 90.17}, "sites": [["La", "2a", 0, 0, 0], ["La", "2b", 0, 0.3344, 0.5], ["Hf", "4c", 0.1782, 0.8478, 0.2487], ["Ta", "2a", 0, 0.3342, 0], ["Ta", "2b", 0, 0.9966, 0.5], ["Ta", "4c", 0.1387, 0.1697, 0.2516], ["Ta", "4c", 0.18, 0.4897, 0.2495], ["O", "4c", 0.0008, 0.3354, 0.2909], ["O", "4c", 0.0031, 0.0033, 0.7908], ["O", "4c", 0.091, 0.1979, 0.0951], ["O", "4c", 0.0943, 0.1384, 0.4057], ["O", "4c", 0.123, 0.5479, 0.7495], ["O", "4c", 0.137, 0.7933, 0.7511], ["O", "4c", 0.1526, 0.4535, 0.0952], ["O", "4c", 0.1577, 0.8825, 0.4124], ["O", "4c", 0.2515, 0.6635, 0.2509], ["O", "4c", 0.2415, 0.8549, 0.0862], ["O", "4c", 0.2452, 0.4818, 0.4051]], "relaxed_in": "r²SCAN", "starting_structure": "a guess, made by putting other elements into another crystal's structure, and relaxing or resizing it with learned potentials"}, "ground_state": {"method": "r²SCAN", "program": "dft", "energy_above_hull_meV_per_atom": 0, "magnetic_order": "none"}, "notes_on_the_results": {"notes": ["Where the asymmetry is near 1, Vzz's sign and axis say little.", "The remaining notes are on the crystal's structure and ground state.", "The ground state's band edges weren't searched for again with spin–orbit coupling, so its gap with that may be too wide."]}, "run_times": {"this_property": ["r²SCAN single point with electric field gradients (32 atoms, 108 k-points): 33 s on 16 vCPUs (AMD EPYC)."]}}